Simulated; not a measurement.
{"formula": "Pb2MgSnCl8", "space_group": "P2/m", "property": "effective masses", "method": {"name": "r²SCAN+rVV10 without spin–orbit coupling or phonons, as the bare bands' conductivity masses, averaged over each edge's carriers at 300 K", "program": "The DFT code and BoltzTraP2 26.3.1", "known_error": "Without spin–orbit coupling, masses in compounds of Tl, Pb, Bi, Po or At can be far off, and in our tests on two lead chalcogenides were about four times the measured ones or more."}, "notes": ["A carrier's mass is the harmonic mean over directions.", "The distance to the next band is the least at one k-point, among the states within 0.1 eV of the edge.", "Spin–orbit coupling on its heavy atoms can change the masses markedly.", "Coordinates of k are in the reciprocal axes of the conventional cell.", "The remaining notes are on the crystal's structure and ground state.", "Without spin–orbit coupling, the gap in r²SCAN+rVV10 of a halide of Tl or Pb is typically about 10% too narrow.", "With spin–orbit coupling a gap in r²SCAN+rVV10 is usually too narrow, so it needn't be nearer the real one than the gap without."], "structure": {"cell": {"a": 6.275, "b": 8.316, "c": 6.533, "beta": 90.15}, "sites": [["Pb", "2i", 0, 0.2371, 0], ["Mg", "1g", 0.5, 0, 0.5], ["Sn", "1h", 0.5, 0.5, 0.5], ["Cl", "2m", 0.2792, 0, 0.8213], ["Cl", "2n", 0.2512, 0.5, 0.8546], ["Cl", "4o", 0.2686, 0.2242, 0.3606]], "relaxed_in": "r²SCAN+rVV10", "starting_structure": "a calculated one from the Alexandria database"}, "values": {"electron_mass_mₑ": 0.91, "electron_masses_by_direction_mₑ": {"at 8° from [10−1]": 0.5, "along b": 0.88, "at 10° from [101]": 5.6}, "electron_density_of_states_mass_mₑ": 1.6, "effective_density_of_conduction_states_at_300_K_per_cm3": 5.1e+19, "conduction_bottom_at": "zone-boundary point k = (0, 0, 0.5)", "distance_to_the_next_conduction_band_eV": 0.19, "hole_mass_mₑ": 1.3, "hole_masses_by_direction_mₑ": {"along b": 0.67, "at 16° from [101]": 1.7, "at 18° from [10−1]": 4.3}, "hole_density_of_states_mass_mₑ": 2.1, "effective_density_of_valence_states_at_300_K_per_cm3": 7.9e+19, "valence_top_at": "zone-boundary point k = (0, 0.5, 0)", "distance_to_the_next_valence_band_eV": 0.77}, "ground_state": {"method": "r²SCAN+rVV10", "program": "dft", "energy_above_hull_meV_per_atom": 76, "magnetic_order": "none"}, "run_times": {"this_property": ["r²SCAN+rVV10 single point with band energies, 5 runs (12 atoms, 36 k-points): from 4 s (bands at 52 k-points) to 20 s (bands at 286 k-points) on 16 vCPUs, summing to 56 s.", "r²SCAN+rVV10 single point with band energies (12 atoms, 36 k-points, bands at 1 k-point): 8 s on 4 vCPUs (Intel Xeon).", "BoltzTraP2, band interpolation and Boltzmann transport (12 atoms, 4 bands, 553 irreducible k-points): 6 s on 4 vCPUs (AMD EPYC).", "Together these used 16 vCPU-minutes."]}}